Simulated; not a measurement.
{"property": "hyperfine couplings of a paramagnetic defect, as ESR and ENDOR would see them", "host": "hafnon, HfSiO₄", "formula": "HfSiO4", "defect": "B on a site of Si next to N on a site of O", "symbol": "B_Si–N_O", "charge": -1, "spin_S": "1/2", "method": "Every coupling is calculated by DFT, and not measured, in the plane-wave PAW program VASP 6.6.1 (a patched build), with the tensors as in Szász, Hornos, Marsman and Gali (Phys. Rev. B 88, 075202). Each is under its method's name: the screened hybrid HSE06; DD-PBE0, an unscreened hybrid with a share of 1/ε∞ = 0.269 of exact exchange (with ε∞ from r²SCAN in our DFT code); the meta-GGA r²SCAN; or the GGA PBEsol. With less exact exchange a trapped carrier tends to spread further. The cell has 180 sites, on r²SCAN's lattice from our DFT code, with the Γ point alone, a cutoff of 400 eV and the PAW files B, Hf_sv, N, O and Si_GW. The starting structure and the spin came from an earlier search over sites, shapes and spins, in r²SCAN and HSE06 in our DFT code. HSE06 relaxed it at that spin, aiming at forces under 0.05 eV/Å. Each method was then made self-consistent at that one structure and spin, from HSE06's orbitals. The contact term includes VASP's perturbative term for the core's polarisation at B, N and O, which VASP finds with a GGA's potential in every method. It leaves out the frozen core's polarisation at Hf and Si. No quadrupole coupling is given for Hf, as the field gradient there depends too much on the PAW file or on spin–orbit coupling. The calculation is scalar-relativistic, with no spin–orbit coupling, and so has no g shift and no orbital term. It has no vibrations either. Nuclear spins, moments and abundances are from EasySpin's table, after Stone (IAEA INDC(NDS)-0658 and 0650).", "lab_check": "For nuclei other than transition-metal guests' own, the method passed its check against 73 measured couplings of 45 centres: HSE06's median error in a coupling's size was 7%, with 65 within 30%. DD-PBE0's was 7%, r²SCAN's 10% and PBEsol's 19%. HSE06's median error in 16 measured quadrupole couplings' sizes was 8%, and 58 of 71 centres had the point group of their source's model. Signs weren't checked, and many of the measured values were read from abstracts or from others' tables. Another 8 measured centres have no finished calculation.", "known_error": "In tests in HSE06 on a few centres, the largest coupling of the atom with the most spin changed by up to 7% in a cell twice as large (5 centres, in SiC, AlN, Si₃N₄ and HfO₂), by up to 3% with a higher cutoff and finer grids (9 centres), and by under 1% when relaxed further (10). In the first two of those tests, weaker couplings changed by up to 11% and 6%. All of those were at the Γ point. For five more centres in smaller cells of InGaZnO₄, In₂O₃ and ZnO, three of them at a mean-value point, the higher cutoff and finer grids changed none by over 4%. In narrower gaps the spin reaches further, and the errors are larger: for Se⁺ in Si, in PBEsol, 512 sites on a mesh changed the nearest Si's coupling by about 20%, and a weaker one by over a factor of two. Each PAW file was tested on a few small radicals or free ions, against all-electron X2C in PySCF in the same functional, with the coupling's operator by our own code. Each isotope below has VASP's error in a for the worst test with s-like spin, and for the worst with pure p or d spin, whose a comes from polarisation alone, where there was such a test. Those errors are percentages of the all-electron HSE06 value, and a positive one lies on the side away from zero. With p or d spin, much of r²SCAN's and PBEsol's difference from HSE06 in a is this error in the core's treatment, so b and the atoms' spins compare the functionals more fairly. The field gradients weren't tested in that way. Quadrupole couplings of B, Zn, Ga, Ge and In may be somewhat off. Searching 61 defects again, with three times the random moves, found a lower state at 7 of their 183 stable charges (4%).", "definitions": "Couplings are for H = S·A·I, with the state's whole spin S, and include the sign of the isotope's magnetic moment. The isotropic part a is the contact term. The axial part b is half of the dipolar principal value of largest size, so an axial tensor has a + 2b along its axis and a − b across it. At g = 2, 28.0 MHz splits a line by 1 mT. Vzz is the electric field gradient's principal value of largest size, and η is |Vxx − Vyy|/|Vzz|. In the methods other than HSE06, b and Vzz are from the principal values whose axes lie nearest to HSE06's. An atom's spin is the net spin, in electrons, of all the space that is nearer to it than to any other atom, so a vacancy's is shared among its neighbours. The parts by angular momentum are those within its PAW sphere, which misses much of a diffuse orbital and can take in some of a neighbour's. Places are in Å from the defect's middle. They and the axes are in the Cartesian frame of the primitive cell below. A small v is a vacancy.", "structure_in_HSE06": {"in_words": "One B lies on a 4-fold site of Si, with 3 O at 1.50 to 1.51 Å and 1 N at 1.55 Å. One N lies on a 3-fold site of O, with 1 B at 1.55 Å, 2 Hf at 2.18 to 2.24 Å and 4 O at 2.34 to 2.60 Å. Those two atoms are 1.55 Å apart.", "atoms_as_element_x_y_z_spin": ["B 0.00 0.60 -0.49 0.00", "N 0.00 -0.60 0.49 0.87", "O 1.15 0.60 -1.46 0.02", "O -1.15 0.60 -1.46 0.02", "O 0.00 1.73 0.51 0.01", "Hf 0.00 -2.72 1.02 0.00", "Hf 0.00 0.55 2.41 -0.01", "O -0.01 -1.53 2.92 0.00", "Hf 0.00 0.55 -3.31 0.00", "O -1.23 -2.79 -0.87 0.01", "O 1.22 -2.79 -0.88 0.01", "O -2.08 0.54 2.11 0.02", "O 2.08 0.54 2.11 0.02"]}, "spin_on_all_atoms_by_element": {"HSE06": {"B": 0.0, "Hf": 0.0, "N": 0.87, "O": 0.13, "Si": 0.0}, "DD-PBE0": {"B": 0.0, "Hf": 0.0, "N": 0.88, "O": 0.12, "Si": 0.0}, "r²SCAN": {"B": 0.0, "Hf": 0.0, "N": 0.86, "O": 0.15, "Si": 0.0}, "PBEsol": {"B": 0.0, "Hf": 0.01, "N": 0.8, "O": 0.19, "Si": 0.0}}, "isotopes": {"¹⁴N": {"I": "1", "γ/2π_MHz/T": 3.078, "Q_barn": 0.02044, "natural_abundance_percent": 99.632, "tests_on_radicals": {"with s-like spin": {"all_electron_a_in_HSE06_MHz": 127, "VASP's_error_percent": {"HSE06": 2, "r²SCAN": 13, "PBEsol": 5}}, "with pure p spin": {"all_electron_a_in_HSE06_MHz": 26.2, "VASP's_error_percent": {"HSE06": 6, "r²SCAN": 67, "PBEsol": 22}}, "VASP's_error_in_b_in_HSE06_percent": 3}}, "¹¹B": {"I": "3/2", "γ/2π_MHz/T": 13.663, "Q_barn": 0.04059, "natural_abundance_percent": 80.1, "tests_on_radicals": {"with s-like spin": {"all_electron_a_in_HSE06_MHz": 375, "VASP's_error_percent": {"HSE06": 1, "r²SCAN": 2, "PBEsol": 4}}, "with pure p spin": {"all_electron_a_in_HSE06_MHz": -22.0, "VASP's_error_percent": {"HSE06": 99, "r²SCAN": -81, "PBEsol": 5}}, "VASP's_error_in_b_in_HSE06_percent": 2}}, "¹⁷⁷Hf": {"I": "7/2", "γ/2π_MHz/T": 1.728, "Q_barn": 3.37, "natural_abundance_percent": 18.6, "tests_on_radicals": {"with pure d spin": "none", "with s-like spin": {"all_electron_a_in_HSE06_MHz": 511, "VASP's_error_percent": {"HSE06": 10, "r²SCAN": 10, "PBEsol": 12}}, "VASP's_error_in_b_in_HSE06_percent": -7}}, "¹⁷O": {"I": "5/2", "γ/2π_MHz/T": -5.774, "Q_barn": -0.0256, "natural_abundance_percent": 0.038, "tests_on_radicals": {"with s-like spin": {"all_electron_a_in_HSE06_MHz": -275, "VASP's_error_percent": {"HSE06": 3, "r²SCAN": 15, "PBEsol": 6}}, "with pure p spin": {"all_electron_a_in_HSE06_MHz": -58.8, "VASP's_error_percent": {"HSE06": 5, "r²SCAN": 69, "PBEsol": 19}}, "VASP's_error_in_b_in_HSE06_percent": 2}}, "²⁹Si": {"I": "1/2", "γ/2π_MHz/T": -8.465, "natural_abundance_percent": 4.6832, "tests_on_radicals": {"with s-like spin": {"all_electron_a_in_HSE06_MHz": -416, "VASP's_error_percent": {"HSE06": 1, "r²SCAN": -5, "PBEsol": 2}}, "with pure p spin": {"all_electron_a_in_HSE06_MHz": -145, "VASP's_error_percent": {"HSE06": 3, "r²SCAN": -15, "PBEsol": 8}}, "VASP's_error_in_b_in_HSE06_percent": -1}}}, "about_the_shells": "No symmetry was imposed on the runs. The approximate point group has those of the crystal's operations that keep the nearby atoms within 0.07 Å (0.2 Å in a flexible network, if its bonds match), and the main spins and their couplings within 15%, in HSE06 or on a mesh if one was run. Spins and tensors are averaged over it, since the supercell and its k-point often have less symmetry than the defect. Where they split like nuclei by more than that, the group found is too low. A shell is the nuclei of one element that lie about as far from the defect's middle and whose principal values match within about 5% of the largest, by symmetry or by chance. Its values are their mean, and its place, neighbours and axis are those of one of them. Only the defect's own atoms, those with the most spin and the most strongly coupled are given, and none that lies nearly as close to the defect's image in the next cell. The values are for one frozen structure, whose spin can be gathered on fewer atoms than ESR finds. A real centre that hops or tunnels between like distortions shows their average, and one on another of the host's sites may differ.", "approximate_point_group": "Cs", "shells": [{"nucleus": "¹⁴N", "count": 1, "role": "the defect's own and the one with the most spin in HSE06", "place_Å": "0.00 -0.60 0.49", "neighbours": "1 B at 1.55 Å and 2 Hf at 2.18 to 2.24 Å", "spin_on_each_atom": {"HSE06": 0.873, "DD-PBE0": 0.876, "r²SCAN": 0.861, "PBEsol": 0.804}, "spin_in_its_sphere_in_HSE06": {"s": 0.019, "p": 0.541}, "isotropic_a_MHz": {"HSE06": 24.2, "DD-PBE0": 24.6, "r²SCAN": 49.7, "PBEsol": 18.2}, "core's_part_of_a_in_HSE06_MHz": -38.9, "axial_b_MHz": {"HSE06": 38.8, "DD-PBE0": 38.9, "r²SCAN": 38.8, "PBEsol": 35.6}, "principal_values_in_HSE06_MHz": [102, -15.4, -13.9], "axis_of_b_in_HSE06": "1.00 0.00 0.00", "quadrupole_coupling_eQVzz/h_MHz": {"HSE06": 5.89, "DD-PBE0": 5.91, "r²SCAN": 5.83, "PBEsol": 5.61}, "η_in_HSE06": 0.32}, {"nucleus": "¹¹B", "count": 1, "role": "the defect's own", "place_Å": "0.00 0.60 -0.49", "from_the_nearest_atom_with_the_most_spin_Å": 1.55, "neighbours": "3 O at 1.50 to 1.51 Å and 1 N at 1.55 Å", "spin_on_each_atom": {"HSE06": 0.0, "DD-PBE0": 0.0, "r²SCAN": -0.004, "PBEsol": 0.001}, "spin_in_its_sphere_in_HSE06": {"s": -0.005, "p": -0.013}, "isotropic_a_MHz": {"HSE06": -22.6, "DD-PBE0": -22.8, "r²SCAN": -25.7, "PBEsol": -19.1}, "core's_part_of_a_in_HSE06_MHz": 1.9, "axial_b_MHz": {"HSE06": 2.99, "DD-PBE0": 2.99, "r²SCAN": 2.8, "PBEsol": 2.78}, "principal_values_in_HSE06_MHz": [-26.5, -24.6, -16.6], "axis_of_b_in_HSE06": "0.00 0.73 -0.68", "quadrupole_coupling_eQVzz/h_MHz": {"HSE06": -0.6, "DD-PBE0": -0.6, "r²SCAN": -0.64, "PBEsol": -0.63}, "η_in_HSE06": 0.36}, {"nucleus": "¹⁷⁷Hf", "count": 1, "place_Å": "0.00 -2.72 1.02", "from_the_nearest_atom_with_the_most_spin_Å": 2.18, "neighbours": "7 O at 2.12 to 2.30 Å and 1 N at 2.18 Å", "spin_on_each_atom": {"HSE06": 0.004, "DD-PBE0": 0.004, "r²SCAN": 0.002, "PBEsol": 0.006}, "spin_in_its_sphere_in_HSE06": {"s": -0.001, "d": 0.001}, "isotropic_a_MHz": {"HSE06": -25.7, "DD-PBE0": -26.1, "r²SCAN": -29.2, "PBEsol": -22.7}, "axial_b_MHz": {"HSE06": 1.32, "DD-PBE0": 1.34, "r²SCAN": 1.27, "PBEsol": 1.25}, "principal_values_in_HSE06_MHz": [-28.1, -26.0, -23.1], "axis_of_b_in_HSE06": "1.00 0.00 0.00"}, {"nucleus": "¹⁷⁷Hf", "count": 1, "place_Å": "0.00 0.55 2.41", "from_the_nearest_atom_with_the_most_spin_Å": 2.24, "neighbours": "7 O at 2.11 to 2.36 Å and 1 N at 2.24 Å", "spin_on_each_atom": {"HSE06": -0.007, "DD-PBE0": -0.007, "r²SCAN": -0.009, "PBEsol": -0.006}, "spin_in_its_sphere_in_HSE06": {"s": -0.001, "p": -0.001, "d": -0.009}, "isotropic_a_MHz": {"HSE06": -20.6, "DD-PBE0": -21.0, "r²SCAN": -22.0, "PBEsol": -18.7}, "axial_b_MHz": {"HSE06": -0.55, "DD-PBE0": -0.57, "r²SCAN": -0.57, "PBEsol": -0.47}, "principal_values_in_HSE06_MHz": [-21.7, -20.3, -19.9], "axis_of_b_in_HSE06": "0.00 0.65 0.76"}, {"nucleus": "¹⁷O", "count": 2, "place_Å": "1.15 0.60 -1.46", "from_the_nearest_atom_with_the_most_spin_Å": 2.56, "neighbours": "1 B at 1.50 Å and 2 Hf at 2.10 to 2.18 Å", "spin_on_each_atom": {"HSE06": 0.019, "DD-PBE0": 0.019, "r²SCAN": 0.022, "PBEsol": 0.028}, "spin_in_its_sphere_in_HSE06": {"s": 0.001, "p": 0.016}, "isotropic_a_MHz": {"HSE06": -8.25, "DD-PBE0": -8.39, "r²SCAN": -8.57, "PBEsol": -6.49}, "core's_part_of_a_in_HSE06_MHz": 2.59, "axial_b_MHz": {"HSE06": -3.59, "DD-PBE0": -3.53, "r²SCAN": -4.08, "PBEsol": -4.69}, "principal_values_in_HSE06_MHz": [-15.4, -4.72, -4.6], "axis_of_b_in_HSE06": "-0.25 -0.57 0.79", "quadrupole_coupling_eQVzz/h_MHz": {"HSE06": -4.02, "DD-PBE0": -4.02, "r²SCAN": -3.77, "PBEsol": -3.62}, "η_in_HSE06": 0.62}, {"nucleus": "¹⁷O", "count": 2, "place_Å": "-2.08 0.54 2.11", "from_the_nearest_atom_with_the_most_spin_Å": 2.88, "neighbours": "1 Si at 1.62 Å and 2 Hf at 2.11 to 2.25 Å", "spin_on_each_atom": {"HSE06": 0.016, "DD-PBE0": 0.016, "r²SCAN": 0.018, "PBEsol": 0.021}, "spin_in_its_sphere_in_HSE06": {"s": 0.001, "p": 0.012}, "isotropic_a_MHz": {"HSE06": -6.23, "DD-PBE0": -6.28, "r²SCAN": -7.15, "PBEsol": -5.47}, "core's_part_of_a_in_HSE06_MHz": 1.93, "axial_b_MHz": {"HSE06": -2.72, "DD-PBE0": -2.69, "r²SCAN": -3.07, "PBEsol": -3.24}, "principal_values_in_HSE06_MHz": [-11.7, -3.56, -3.45], "axis_of_b_in_HSE06": "0.60 -0.58 -0.56", "quadrupole_coupling_eQVzz/h_MHz": {"HSE06": 2.54, "DD-PBE0": 2.53, "r²SCAN": 2.3, "PBEsol": 2.28}, "η_in_HSE06": 0.97}, {"nucleus": "¹⁷O", "count": 2, "place_Å": "-1.23 -2.79 -0.87", "from_the_nearest_atom_with_the_most_spin_Å": 2.86, "neighbours": "1 Si at 1.62 Å and 2 Hf at 2.11 to 2.25 Å", "spin_on_each_atom": {"HSE06": 0.007, "DD-PBE0": 0.006, "r²SCAN": 0.008, "PBEsol": 0.01}, "spin_in_its_sphere_in_HSE06": {"p": 0.005}, "isotropic_a_MHz": {"HSE06": -2.2, "DD-PBE0": -2.21, "r²SCAN": -2.56, "PBEsol": -1.9}, "core's_part_of_a_in_HSE06_MHz": 0.9, "axial_b_MHz": {"HSE06": -1.44, "DD-PBE0": -1.42, "r²SCAN": -1.64, "PBEsol": -1.85}, "principal_values_in_HSE06_MHz": [-5.08, -0.82, -0.7], "axis_of_b_in_HSE06": "0.20 0.86 0.46", "quadrupole_coupling_eQVzz/h_MHz": {"HSE06": -2.95, "DD-PBE0": -2.96, "r²SCAN": -2.76, "PBEsol": -2.66}, "η_in_HSE06": 0.93}, {"nucleus": "²⁹Si", "count": 1, "place_Å": "-0.01 -2.73 4.01", "from_the_nearest_atom_with_the_most_spin_Å": 4.12, "neighbours": "4 O at 1.62 to 1.63 Å", "spin_on_each_atom": {"HSE06": 0.0, "DD-PBE0": 0.0, "r²SCAN": 0.0, "PBEsol": 0.0}, "isotropic_a_MHz": {"HSE06": 1.01, "DD-PBE0": 1.0, "r²SCAN": 1.17, "PBEsol": 1.09}, "axial_b_MHz": {"HSE06": -0.2, "DD-PBE0": -0.2, "r²SCAN": -0.2, "PBEsol": -0.19}, "principal_values_in_HSE06_MHz": [1.27, 1.15, 0.61], "axis_of_b_in_HSE06": "0.00 -0.46 0.89"}], "agreement_between_methods": {"about": "Each is against HSE06. The overlap is 1 − Σ|s − s′|/Σ(|s| + |s′|) over all atoms, and is 1 where their spins are the same. The counts and the mean are over the shells above that have a principal value of 5 MHz or more in HSE06, and the mean is of the changes' sizes, in the principal value whose axis lies nearest to that of HSE06's largest. DD-PBE0 has nearly HSE06's share of exact exchange in this host, so their agreement is little test.", "DD-PBE0": {"overlap_of_the_atoms'_spins": 1.0, "shells_with_the_same_sign_of_a": "7 of 7", "same_strongest_shell": true, "mean_change_in_the_largest_principal_value_percent": 1}, "r²SCAN": {"overlap_of_the_atoms'_spins": 0.98, "shells_with_the_same_sign_of_a": "7 of 7", "same_strongest_shell": true, "mean_change_in_the_largest_principal_value_percent": 13}, "PBEsol": {"overlap_of_the_atoms'_spins": 0.93, "shells_with_the_same_sign_of_a": "7 of 7", "same_strongest_shell": true, "mean_change_in_the_largest_principal_value_percent": 9}}, "host_crystal": {"space_group": "I4_1/amd", "primitive_cell_Å": ["3.2906 3.2906 2.9854", "-3.2906 -3.2906 2.9854", "3.2906 -3.2906 -2.9854"], "supercell_matrix": [[3, 1, 1], [-1, 0, 2], [-2, -3, -2]], "nearest_image_Å": 13.7}, "run_times": ["a rough start in PBEsol or PBEsol+U, an HSE06 relaxation, and the couplings in HSE06 and then in the three other methods, in VASP (180 atoms): 12,742 s on 16 vCPUs (Intel Xeon)."]}